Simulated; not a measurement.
{"film": "Ni2Al3", "face": "Ni₂Al₃(10-11)", "precursor": "Ni(dmap)2", "co_reactants": ["AlI3", "H2"], "abbreviations": {"Hdmap": "1-dimethylamino-2-propanol, C5H13NO", "dmap": "1-dimethylamino-2-propoxide, C5H12NO"}, "about": "A calculated cycle of thermal atomic layer deposition (ALD), in growth on one face of the film itself, so it says nothing of nucleation on another material. Its values are calculated, and use a measurement only where they say so. The precursor and the process may never have been tried, and volatility wasn't calculated. * marks an adsorbed species, (g) a gas and (s) a solid. Formulas show which atoms are joined, and no multiple bonds.", "caveat": "In rev-vdW-DF2's tests of this slab with Cl, CO and an adatom, a finer k-mesh than the energies' moved an energy of adsorption by up to 0.01 eV (0.9%), a wider cell (where the site was the same) by 0.01 eV (0.9%), and more held layers by 0.04 eV (2.9%), where the percentages are of those energies' mean size.", "series": ["Thermal ALD on Ni₂Al₃(10-11) with AlI3 and then H2, in which the metal's precursor changes", "Thermal ALD on Ni₂Al₃(10-11) from Ni(dmap)2, in which the co-reactant changes", "Thermal ALD from Ni(dmap)2 and AlI3 and then H2, in which the film or its face changes"], "conditions": "Ni(dmap)2 at 10 Pa for 2 s, then AlI3 at 100 Pa for 10 s, then H2 at 100 Pa for 10 s, each followed by 5 s in vacuum. Single AlI3 units are in equilibrium with larger molecules, which are taken to land as such units with no barrier.", "method": {"slab": "The slab was cut from the crystal at rev-vdW-DF2's lattice (a = 4.023, c = 4.895 Å), and is 8.5 Å thick, with its lowest 56% of atoms held and Al outermost. In rev-vdW-DF2 it had the lowest surface energy of 27 endings of 9 low-index faces that aren't polar, each in its smallest cell, at chemical potentials midway between those of the film's equilibria with its two neighbouring solids.", "dft": "Plane-wave PAW DFT in our DFT code. Each adsorbed fragment and each step was calculated alone on a slab about 11 to 14 Å wide. Learned potentials proposed poses and paths, and rev-vdW-DF2 gave the structures and the adsorbates' harmonic vibrations. r²SCAN+rVV10, optB88-vdW and RPBE are single points on those. optB88-vdW is close kin to rev-vdW-DF2, so their agreement shows little. RPBE has no dispersion, and can leave a molecule unbound on those structures, which acts as a false barrier to its landing, so its kinetics means little for bulky precursors.", "network": "The steps were listed by rule: the loss of each ligand, the scissions of small fragments, chosen transfers of H and of ligands, and the ways to volatile products. A step outside that list may be faster. A metal complex or silane that any of our cycles doses is taken only in the pose in which it lands, even where a step makes it on the face. Some have a form that is lower by 0.2 to about 2 eV, so such a step can be far too slow. A larger ligand breaks down only by the one or two routes that a rough search with the learned potential PET-MAD found easiest, and takes H in one order. That choice matters: for one Ru precursor, adding other cycles' carbon fragments cut the growth 7 to 600 times, and the precursor's own deposition thousands of times. The co-reactant by itself runs on all this cycle's steps, which depend on the precursor's ligands, so its own deposit, and whether growth counts as self-limited, can differ greatly between cycles on one face.", "rates": "Harmonic transition-state theory, on the adsorbates' own modes less a saddle's lowest, with those under 50 cm⁻¹ raised to that, and ideal gases with their full entropy. There's no tunnelling, and equivalent paths count once. Diffusion and a molecule's landing in its adsorbed state are assumed to have no barrier. An atom joins or leaves a solid, with no barrier, as a bare adatom. On a flat face a lone one usually lies well above the solid, so the last ligand may leave more easily at a real step or island. A metal atom can also do so with one of the face's O, as at a kink, and in a further run with one halogen. Either can give etching, which may or may not be real. Where DFT's layers of a compound film's own elements, or of Al or Zn, gather into islands, atoms also pass straight between those and the solids, which can speed etching as well as growth, though a step's values are a lone adatom's. Other atoms first have to leave theirs.", "simulation": "Our own mean-field rate equations, with 15 sites a nm² and nothing fitted to measurements, ran from the clean face for up to 100 cycles. Residues can go on building up for thousands, so even a growth that isn't marked as still changing may later fall, or stop. By-products never return, one with a metal, Si or B but no C or H leaves no faster than its vapour pressure in that functional allows (where it isn't also a reactant, and the calculated solids and 100 Pa of O2 can make it up; RPBE's is often many powers of ten above the others', and can give false etching), and the face keeps its structure. In a cycle, residues stay on top and block the face, and a solid that their chemical potentials favour is only noted. The precursor was also run by itself, on the steps that all its cycles on this face share, and once more with its metal's carbides, nitrides, oxides and phosphides free to grow and one atomic layer of the film within reach. Any carbon of its own can also become graphite, with no barrier, in a third such run, and in no other. In those three its own O, and its N except on a nitride, are crowded as its other fragments are. No other solid has a surface of its own, so the model can miss the growth of an oxide that ends a real window. The cycles ended sooner only where they repeated exactly, or were very slow to integrate. Any others are marked as still changing if their deposit varied by over 5% plus 0.005 atoms a nm² in the last 30, unless they swing. A swing's mean can depend on the time steps. The metal and each calculated compound of the film's two elements can grow, with no barrier to nucleation or to mixing, though a bare metal atom reaches a compound only through its pure solid, and one atomic layer of the earlier film can react in each cycle, or in the whole of a reactant's run by itself. Many windows rest on that depth. Bare foreign adatoms that are under 1e-20 a site name no solid, unless the face also holds islands of them, or bare carbon chains.", "crowding": "A fragment's binding weakens as in DFT's layers of it, or of one with the same two or more atoms other than H, and steeply beyond the densest, which a small cell can make too sharp for a large ligand. Any other, and NH3, is raised by the layer's spreading pressure times its van der Waals footprint, and if it's volatile by at most its binding. Any attraction in DFT's layers is left out, unless single atoms gather into islands. A gas with a calculated vapour pressure counts as volatile above 1e-4 Pa, a sharp switch that can itself start or stop the growth. Only this cycle's own layers lend their curves, so another cycle on this face may crowd the same fragment differently. A molecule that may lie on top of the layer takes almost no room, so one that evaporates slowly can pile up past a layer. A metal complex's saddle is raised as its reactants are, and any other by the mean of its two sides. There are no hydrogen bonds between unlike species, so NH3 and H2O are hindered too much. In 5678 of our rev-vdW-DF2 calculations of a fragment or a saddle in a layer of another, made after this rule was chosen, the mean rise was 0.52 eV, and 0.80 eV by this rule, whose mean error was 0.50 eV (77% of the rises' mean size). 40% of those layers were of O, CO, Cl or F, and 75% on pure metals. A full layer can jam, since a step's products need their whole size in it, which can give a false lack of growth. Growth can be very sensitive to those sizes: making one residue 7% smaller cut one cycle's a hundredfold, and giving fragments that differ only in H their own sizes, in place of one, moved some onsets by over 200 K, in several functionals alike. The model also assumes that H crowds only H, that bare metal atoms crowd only each other, that a co-reactant's own O, N, halogen, Si, B, Al or Zn species crowd only each other (but for O beside a halide or oxide precursor), and that all the rest crowd each other. In DFT's layers those groups do crowd each other. The assumption stands in for a real layer's defects and for reactions on top of it, so the groups' amounts can add up to more than a real face holds. One further run has a single group. Where a layer was calculated in two cells, and its lone fragment binds more strongly in the wider one than in the narrower, that gain is left out, as is any smaller repulsion."}, "checks_against_measurements": ["This model missed our pass mark against published processes (70% of each outcome right, and temperatures within 50 K, better than guessing their median and 75% in order). So did an earlier version, whose cases guided its changes. It ran at its own doses, on flat faces, and is fitted to no case, but wasn't built blind to any. Growth counted, self-limited or not, at any temperature that the paper tried, unless one foreign solid stayed favoured. The figures are rev-vdW-DF2's. Its new cases are too few for a pass. Of 6 processes that grew the metal, it grew it in 3, but all of those are just old cases with one more dose. In 6 that grew an oxide or a nitride, it grew no metal, but nothing else either. For 7 precursors, its temperatures of decomposition were a mean 219 K from the published ones (42% of the absolute temperature; +162 K with its sign), or 120 K (23%; +40 K) if their carbon can become graphite, against 85 K for guessing their median. Many of the published ones are only upper bounds, and one is disputed. On the old cases, which are no test of the changes, it grew the metal in 19 of the 24 that did (RPBE in 4, and rev-vdW-DF2 in 2 if every adsorbate crowds every other), and wrongly in 3 of the 11 that didn't. It was off by 78 K (16%; +58 K) in 18 lowest reported temperatures of growth, against 47 K for guessing, and by 267 K (50%; +255 K) in 8 of decomposition, or 126 K (24%; +37 K) with graphite, against 86 K. Temperatures outside 50 to 650 °C count as those ends, and without graphite 9 of the 15 precursors didn't decompose below 650 °C. Most of the processes that grew the metal burn the ligands of Ru, Rh or Ir, and none confirms the model's growth from a chloride, or of a silicide or an aluminide.", "The model also missed our pass mark on published processes for Co, Cu, Ni, Pt, W and four nitrides, with no silicide or aluminide among them. They were listed beforehand, but the model was then changed after runs on closely related cycles, and a few weren't calculated. In rev-vdW-DF2 it grew the metal in 13 of 15 that did (7 if every adsorbate crowds every other, and 4 in RPBE), though two of those were only a Cu precursor's own decomposition. The count stayed at 13 until more of nitrogen's steps were added, which made it 14, but that came after these results had been seen, so the gain is no test. It grew the metal in just 2 of 12 more that had been set aside as poorer tests. It grew a conducting nitride in 2 of 10 that did, and only from 450 °C. Of 28 that gave an oxide, another nitride or nothing, it wrongly grew the conductor in 11 (4 with that crowding), and nothing in 14. With O₂ or O₃ as the only co-reactant, all 12 processes of Co, Cu, Ni and W really gave oxides, but it gave the metal in 7. It was off by a mean 122 K (23% of the absolute temperature; +89 K with its sign) in 11 lowest reported temperatures of growth, most of all on the nitrides, against 79 K for guessing their median. In 11 temperatures of decomposition, many only bounds and none on Cu or Ni, it was off by 264 K (51%; +264 K), or 135 K (26%; +84 K) with graphite, against 66 K. Those figures count as 650 °C the 2 that didn't grow below that, and the 7 that didn't decompose (1 with graphite).", "Every one was too far uphill in every method, so the methods' spread doesn't show this error. VASP repeated three of them in all but RPBE, and was a further 0.05 to 0.36 eV uphill (2% to 13% of the error). In rev-vdW-DF2, 93 differences between them of over 0.3 eV (5.1 on average) were 15% off, and 95% had the right sign. So rev-vdW-DF2 missed our pass mark (0.5 eV and 15%). For 3 that burn two precursors' ligands, the mean absolute error was 5.53 eV (8.9% of the mean size) in rev-vdW-DF2, 4.46 (7.1%) in r²SCAN+rVV10, 5.67 (9.1%) in optB88-vdW and 4.88 (7.8%) in RPBE. So rev-vdW-DF2 missed our pass mark (the same).", "Against 15 barriers of small molecules on Ru, Rh, Ir and NiAl, derived from measurements (three are those of functionals that match molecular beams, one of them RPBE), the mean absolute error was 0.41 eV (46% of the mean size) in rev-vdW-DF2, 0.50 (55%) in r²SCAN+rVV10, 0.35 (39%) in optB88-vdW and 0.16 (18%) in RPBE. On average rev-vdW-DF2 put the 7 from the gas 0.56 eV (77%) too low, the 5 splittings on the surface 0.29 eV (31%) too low and the 3 recombinations 0.28 eV (22%) too high. In rev-vdW-DF2, 29 differences between them of over 0.2 eV (0.87 on average) were 58% off, and 86% had the right sign. So rev-vdW-DF2 missed our pass mark (0.2 eV and 25%, with differences under 50% off and 85% right in sign). RPBE met it. Trends between faces are barely tested. No measured case had a halogen, a precursor or a large ligand, or was on Mo or a silicide.", "Against 9 binding energies of H, O and small molecules on Ru, Rh and Ir, derived from measurements, the mean absolute error was 0.33 eV (29% of the mean size) in rev-vdW-DF2, 0.49 (43%) in r²SCAN+rVV10, 0.33 (29%) in optB88-vdW and 0.29 (25%) in RPBE. In rev-vdW-DF2, all of them were too strong. RPBE's error is mostly that of NH₃ and two alkanes, which it binds too weakly or not at all. In rev-vdW-DF2, 7 differences between them of over 0.2 eV (0.61 on average) were 25% off, and 100% had the right sign. So rev-vdW-DF2 missed our pass mark (0.2 eV and 25%, with differences under 50% off and 85% right in sign). Trends between faces are barely tested. No measured case had a halogen, a precursor or a large ligand, or was on Mo or a compound."], "this_network": {"fragments": 97, "steps": {"with a saddle": 148, "with no saddle on their lowest proposed path": 1, "with an estimated top": 1, "dropped, since a fragment of theirs falls apart by itself": 1, "left out for want of a value": 1}, "layers": 20, "left_out": ["AlI* + H* → Al* + HI*"]}, "how_steps_are_given": "Each functional's list is the reaction energy and the barrier (electronic, in eV), and log10 of the rate constant per second at 200, 300 and 400 °C. All are for the bare face, and count from reactants that lie apart, so crowding changes them. A rate is the constant times each reactant's coverage, and a landing's is for one site at its dose's pressure. The bonds and the prefactor are rev-vdW-DF2's, and the prefactor goes with the electronic barrier at 300 °C. The lists of fastest steps rank only scissions, chosen transfers and desorption, and not additions or most other reverse steps, which may be faster.", "cycle": {"simulation": "rev-vdW-DF2's at 325 °C", "outcome": "self-limited growth, off the film's composition", "its last cycle's balance for each Ni atom, to two figures, without traces but with side reactions, which an endless supply of gas can make huge": "Ni(dmap)2(g) → Ni(s) + 2 CH3N(CH3)CH2C(CH3)O(g) + H2(g)", "route": "One closed route along that cycle's net flows, for one unit of Ni. Others run beside it, so its net reaction needn't be the balance. On balance this route takes up no AlI3 and H2.", "net": {"reaction": "Ni(dmap)2(g) → Ni(s) + 2 CH3N(CH3)CH2C(CH3)O(g) + H2(g)", "electronic energy, and free energy at 200, 300 and 400 °C with each gas at 1 bar, in eV": {"rev-vdW-DF2": [1.03, -1.21, -1.61, -2.01], "r²SCAN+rVV10": [1.39, -0.84, -1.24, -1.64], "optB88-vdW": [1.13, -1.11, -1.51, -1.9], "RPBE": [0.17, -2.07, -2.47, -2.86]}, "agreement": "The functionals agree on the sign at 300 °C, where they differ by up to 1.23 eV, or 72% of its mean size.", "by_other_methods": {"about": "Enthalpy at 298 K, partly from measurement. The gases and the solid's free atoms are in each method, in Gaussians, with rev-vdW-DF2's vibrations. The atoms condense by their elements' measured enthalpies of sublimation (CRC Handbook, 2000), and a compound forms from its elements in rev-vdW-DF2. It has no spin–orbit coupling, whose lowering of a heavy atom would put deposition further downhill. No rate or simulation uses it. Against the tabulated enthalpies of 12 reductions of gaseous halides and oxides by H₂, the mean absolute error was 0.46 eV (20% of the mean size) in ωB97M-V, 0.55 (23%) in ωB97M(2) and 0.35 (15%) in CCSD(T). So ωB97M-V missed our pass mark (0.5 eV and 15%). On the 26 reactions by which the slabs' methods were checked, the mean absolute error was 0.72 eV (21% of the mean size) in ωB97M-V, 0.85 (25%) in ωB97M(2) and 0.32 (9.4%) in CCSD(T). On the 3 that burn ligands, the mean absolute error was 1.68 eV (2.7% of the mean size) in ωB97M-V, 1.68 (2.7%) in ωB97M(2) and 0.32 (2.1%) in CCSD(T) (on the 1 that gave a value). No scored case had Rh or Ir. The double hybrid ωB97M(2) can break down on Ni and Co complexes: it gives 4.0 eV for Ni(CO)4 → Ni + 4 CO, over twice CCSD(T)'s 1.9. No scored case had Co.", "enthalpy_at_25_°C_eV": {"CCSD(T)": 1.46, "ωB97M-V": 0.66, "ωB97M(2)": 1.64}}}, "doses": [{"dose": "Ni(dmap)2", "sum": "Ni(dmap)2(g) → Ni(s) + 2 CH3N(CH3)CH2C(CH3)O(g) + H2(g)", "steps": [{"step": "Ni(dmap)2(g) → Ni(dmap)2*", "rev-vdW-DF2": [-5.39, 0.0, 3.7, 3.7, 3.6], "r²SCAN+rVV10": [-5.49, 0.0, 3.7, 3.7, 3.6], "optB88-vdW": [-5.6, 0.0, 3.7, 3.7, 3.6], "RPBE": [-3.44, 0.0, 3.7, 3.7, 3.6]}, {"step": "Ni(dmap)2* → Ni(dmap)* + dmap*", "rev-vdW-DF2": [-0.92, 0.33, 9.7, 10.3, 10.7], "r²SCAN+rVV10": [-0.83, 0.47, 8.2, 9.1, 9.7], "optB88-vdW": [-0.9, 0.3, 10.0, 10.6, 11.0], "RPBE": [-1.13, 0.45, 8.4, 9.3, 9.8], "log10_prefactor": 13.2}, {"step": "Ni(dmap)* → Ni(CH3N(CH3)CH2C(CH3)O)* + H*", "times": "2", "rev-vdW-DF2": [0.43, 1.5, -0.5, 1.9, 3.7], "r²SCAN+rVV10": [0.46, 1.49, -0.5, 1.9, 3.7], "optB88-vdW": [0.37, 1.47, -0.3, 2.1, 3.8], "RPBE": [0.55, 1.59, -1.5, 1.1, 3.0], "log10_prefactor": 15.1}, {"step": "Ni(CH3N(CH3)CH2C(CH3)O)* → Ni* + CH3N(CH3)CH2C(CH3)O*", "times": "2", "rev-vdW-DF2": [-0.29, 3.9, 5.3, 6.3], "r²SCAN+rVV10": [-0.16, 0.85, 3.1, 4.7, 5.8], "optB88-vdW": [-0.31, 0.81, 3.6, 5.0, 6.1], "RPBE": [-0.24, 0.99, 1.7, 3.5, 4.7], "log10_prefactor": 12.2}, {"step": "Ni* + dmap* → Ni(dmap)*", "rev-vdW-DF2": [-0.2, 0.61, 6.4, 7.5, 8.3], "r²SCAN+rVV10": [-0.34, 0.56, 6.9, 7.9, 8.6], "optB88-vdW": [-0.18, 0.62, 6.3, 7.4, 8.2], "RPBE": [-0.25, 0.69, 5.4, 6.7, 7.6], "log10_prefactor": 12.8}, {"step": "CH3N(CH3)CH2C(CH3)O* → CH3N(CH3)CH2C(CH3)O(g)", "times": "2", "rev-vdW-DF2": [3.17, 3.17, -12.5, -6.8, -2.8], "r²SCAN+rVV10": [3.34, 3.34, -14.4, -8.3, -4.1], "optB88-vdW": [3.31, 3.31, -14.0, -8.0, -3.8], "RPBE": [1.73, 1.73, 2.8, 5.8, 7.9], "log10_prefactor": 21.1}, {"step": "2 H* → H2*", "rev-vdW-DF2": [0.8, 1.05, 2.4, 4.2, 5.6], "r²SCAN+rVV10": [0.92, 1.19, 0.9, 3.0, 4.5], "optB88-vdW": [0.87, 1.13, 1.5, 3.5, 5.0], "RPBE": [0.73, 1.05, 2.3, 4.2, 5.6], "log10_prefactor": 13.4}, {"step": "H2* → H2(g)", "rev-vdW-DF2": [0.05, 0.05, 11.5, 11.4, 11.3], "r²SCAN+rVV10": [0.05, 0.05, 11.5, 11.4, 11.3], "optB88-vdW": [0.06, 0.06, 11.3, 11.3, 11.2], "RPBE": [-0.01, 0.0, 12.1, 11.9, 11.8], "log10_prefactor": 11.8}, {"step": "Ni* → Ni(s)", "reaction_energy_eV": {"rev-vdW-DF2": 0.06, "r²SCAN+rVV10": -0.2, "optB88-vdW": 0.13, "RPBE": 0.2}}]}]}, "competing_reactions": {"fastest_steps_of_each_reactant_and_ligand": {"Ni(dmap)2*": [{"step": "Ni(dmap)2* → Ni(dmap)* + dmap*", "values": "as above"}, {"step": "Ni(dmap)2* → Ni(CH3N(CH3)CH2C(CH3)O)(dmap)* + H*", "rev-vdW-DF2": [0.22, 1.42, 0.5, 2.9, 4.5], "r²SCAN+rVV10": [0.25, 1.42, 0.6, 2.9, 4.6], "optB88-vdW": [0.17, 1.41, 0.7, 3.0, 4.6], "RPBE": [0.52, 1.49, -0.2, 2.3, 4.0], "log10_prefactor": 15.4}, {"step": "Ni(dmap)2* + H* → Ni(dmap)* + Hdmap*", "rev-vdW-DF2": [0.8, 1.86, -5.8, -2.4, 0.0], "r²SCAN+rVV10": [0.94, 2.07, -8.0, -4.2, -1.6], "optB88-vdW": [0.95, 1.97, -6.9, -3.4, -0.8], "RPBE": [0.49, 1.87, -6.0, -2.6, -0.2], "log10_prefactor": 13.9}, {"step": "Ni(dmap)2* → Ni(dmap)2(g)", "rev-vdW-DF2": [5.39, 5.39, -37.8, -28.0, -21.1], "r²SCAN+rVV10": [5.49, 5.49, -38.9, -28.9, -21.8], "optB88-vdW": [5.6, 5.6, -40.1, -29.8, -22.6], "RPBE": [3.44, 3.44, -17.0, -10.8, -6.4], "log10_prefactor": 19.4}], "AlI3*": [{"step": "AlI3* → AlI2* + I*, with no saddle by assumption", "note": "Many starts of AlI3* fell apart as they relaxed on the learned potential PET-MAD, so the simulation lets it split and rejoin with no saddle, beside any path that has one. DFT didn't test that.", "reaction_energy_eV": {"rev-vdW-DF2": -0.09, "r²SCAN+rVV10": -0.03, "optB88-vdW": -0.08, "RPBE": -0.24}}, {"step": "AlI3* → AlI2* + I*", "rev-vdW-DF2": [-0.09, 0.25, 10.2, 10.7, 11.0], "r²SCAN+rVV10": [-0.03, 0.33, 9.4, 10.0, 10.4], "optB88-vdW": [-0.08, 0.26, 10.1, 10.6, 10.9], "RPBE": [-0.24, 0.26, 10.1, 10.6, 10.9], "log10_prefactor": 12.9}, {"step": "AlI3* → AlI3(g)", "rev-vdW-DF2": [2.92, 2.92, -13.2, -8.0, -4.3], "r²SCAN+rVV10": [3.02, 3.02, -14.2, -8.8, -5.0], "optB88-vdW": [3.01, 3.01, -14.1, -8.7, -5.0], "RPBE": [1.97, 1.97, -3.0, 0.5, 2.9], "log10_prefactor": 17.8}], "H2*": [{"step": "H2* → H2(g)", "values": "as above"}, {"step": "H2* → 2 H*", "rev-vdW-DF2": [-0.8, 0.24, 8.2, 8.4, 8.6], "r²SCAN+rVV10": [-0.92, 0.27, 7.9, 8.2, 8.4], "optB88-vdW": [-0.87, 0.26, 8.0, 8.3, 8.5], "RPBE": [-0.73, 0.32, 7.3, 7.7, 8.0], "log10_prefactor": 10.6}], "dmap*": [{"step": "dmap* → CH3CHCH2N(CH3)CH3* + O*", "rev-vdW-DF2": [-1.6, 1.25, 1.2, 3.4, 4.9], "r²SCAN+rVV10": [-1.72, 1.27, 1.0, 3.2, 4.8], "optB88-vdW": [-1.67, 1.22, 1.6, 3.7, 5.2], "RPBE": [-1.5, 1.42, -0.6, 1.9, 3.7], "log10_prefactor": 14.4}, {"step": "dmap* → CH3N(CH3)CH2C(CH3)O* + H*", "rev-vdW-DF2": [-0.05, -1.5, 1.1, 3.0], "r²SCAN+rVV10": [-0.04, 1.66, -2.4, 0.4, 2.3], "optB88-vdW": [-0.12, 1.59, -1.7, 1.0, 2.9], "RPBE": [0.05, 1.6, -1.8, 0.9, 2.8], "log10_prefactor": 15.0}]}, "the_precursor_alone": {"about": "One dose and purge of the precursor on the clean face at 400 °C, in rev-vdW-DF2's simulation.", "gases_given_off_less_taken_up_per_nm2": {"CH3N(CH3)CH2C(CH3)O(g)": 8100, "H2(g)": 4100, "Ni(dmap)2(g)": -4100, "CH3CHCHN(CH3)CH3(g)": 9.1, "CH3NCH2(g)": 2.1, "CH3CHCH2(g)": 1.9, "Hdmap(g)": 0.79}, "left_on_each_nm2": {"Ni*": 12, "O*": 11, "CH2CC*": 0.2, "CH3NCH*": 0.18, "CH*": 0.1, "CHCHCH*": 0.098}, "one_of_its_routes": "Ni(dmap)2(g) → Ni(s) + 2 CH3N(CH3)CH2C(CH3)O(g) + H2(g)", "steps": [{"step": "Ni(dmap)2(g) → Ni(dmap)2*", "values": "as above"}, {"step": "Ni(dmap)2* → Ni(dmap)* + dmap*", "values": "as above"}, {"step": "Ni(dmap)* → Ni(CH3N(CH3)CH2C(CH3)O)* + H*", "times": "2", "values": "as above"}, {"step": "Ni(CH3N(CH3)CH2C(CH3)O)* → Ni* + CH3N(CH3)CH2C(CH3)O*", "times": "2", "values": "as above"}, {"step": "Ni* + dmap* → Ni(dmap)*", "values": "as above"}, {"step": "CH3N(CH3)CH2C(CH3)O* → CH3N(CH3)CH2C(CH3)O(g)", "times": "2", "values": "as above"}, {"step": "2 H* → H2*", "values": "as above"}, {"step": "H2* → H2(g)", "values": "as above"}, {"step": "Ni* → Ni(s)", "values": "as above"}]}, "by_thermodynamics": {"about": "Each reactant's most favourable overall reaction by itself or with the film, whatever its rate, among the calculated solids and this network's gases, by rev-vdW-DF2's free energy at 300 °C.", "Ni(dmap)2": {"reaction": "13/3 Ni2Al3(s) + Ni(dmap)2(g) → 2/3 Al2O3(s) + 29/3 NiAl(s) + 2 AlN(s) + 4 C(s) + 6 CH4(g)", "electronic energy, and free energy at 200, 300 and 400 °C with each gas at 1 bar, in eV": {"rev-vdW-DF2": [-15.43, -19.27, -19.95, -20.61], "r²SCAN+rVV10": [-16.45, -20.3, -20.97, -21.64], "optB88-vdW": [-15.83, -19.67, -20.35, -21.01], "RPBE": [-14.55, -18.4, -19.07, -19.74]}, "agreement": "The functionals agree on the sign at 300 °C, where they differ by up to 1.90 eV, or 9% of its mean size."}, "AlI3": "none", "H2": "none"}, "decomposition_in_the_gas": {"method": "Single points in Gaussian bases in our DFT code, on PBE0-D3(BJ) structures, for the single steps that a search with the learned potential OrbMol-v2 found likeliest. Saddles have transition-state theory's rates, and bonds that break without one a ceiling, from rejoining at every collision. The rates are for 10 Pa of the vapour in 100 Pa of N2, and are forward ones alone, so less is lost where the products rejoin. Surfaces, chains and routes of several steps aren't counted, and can be far faster. Against 5 measured rates of silanes' and aluminium alkyls' eliminations at high pressure, the rates were off by a mean factor of 18.1 in ωB97M-V, 19.8 in PBE0-D3(BJ) and 86.0 in r²SCAN-D4. As free-energy barriers, in ωB97M-V, 8 differences between them of over 0.2 eV (0.68 on average) were 29% off, and 100% had the right sign. So ωB97M-V missed our pass mark (tenfold, with differences under 50% off and 85% right in sign). No transition metal's rate was checked, nor the slowing at low pressure. These rates aren't in the simulation.", "Ni(dmap)2": {"fastest_at_400_°C": "Ni(dmap)2 → NiH(dmap) + CH3N(CH3)CH2C(CH3)O", "doubts": ["Some of these results are doubtful; see the notes after them."], "log10 of the calculated channels' forward rate per second at 200, 300 and 400 °C": {"ωB97M-V": [-4.7, -1.4, 0.9], "PBE0-D3(BJ)": [-3.3, -0.3, 1.9], "r²SCAN-D4": [-3.3, 0.2, 2.5], "ωB97M(2)": [-8.7, -3.2, 0.1], "CCSD(T)": [-6.8, -1.6, 0.8]}, "notes_on_the_results": {"doubts": ["The total lacks Ni(dmap)2 → Ni(dmap)(CH3) + CH3N(CH3)CH2CHO, which has no rate but may be faster.", "The fastest channel, Ni(dmap)2 → NiH(dmap) + CH3N(CH3)CH2C(CH3)O, needs a change of spin, so its real rate may be lower by many powers of ten.", "ωB97M-V's energy of Ni(dmap)2 → NiH(dmap) + CH3N(CH3)CH2C(CH3)O is 44 kJ/mol below CCSD(T)'s 293 (both electronic), so the main value is unsure.", "The energy of Ni(dmap)2 → NiH(dmap) + CH3N(CH3)CH2C(CH3)O by ωB97M(2) lies 49 kJ/mol outside the other functionals' 243 to 262 (all electronic). Either side may be wrong."]}}, "AlI3": {"fastest_at_400_°C": "AlI3 → AlI2 + I", "log10 of a ceiling on the calculated channels' forward rate per second at 200, 300 and 400 °C": {"ωB97M-V": [-21.0, -15.3, -11.3], "PBE0-D3(BJ)": [-20.9, -15.2, -11.2], "r²SCAN-D4": [-20.4, -14.8, -10.9], "ωB97M(2)": [-22.0, -16.1, -12.0], "CCSD(T)": [-21.9, -16.1, -12.0]}, "notes_on_the_results": {"doubts": ["The splitting of Al2I6 isn't counted as decomposition. In ωB97M-V, 14.1% of the formula units in 10 Pa are single AlI3 at 100 °C, and 100% at 400 °C. The total lacks their reactions with each other, and the oligomers' own channels."]}}, "H2": {"fastest_at_400_°C": "H2 → 2 H", "log10 of a ceiling on the calculated channels' forward rate per second at 200, 300 and 400 °C": {"ωB97M-V": [-39.8, -31.6, -25.8], "PBE0-D3(BJ)": [-38.0, -30.1, -24.5], "r²SCAN-D4": [-39.4, -31.3, -25.6], "ωB97M(2)": [-39.8, -31.6, -25.8], "CCSD(T)": [-40.2, -31.9, -26.1]}}}}, "simulated_growth": {"about": "Simulated every 25 °C. Growth is the metal's atoms a nm² in the last cycle, and counts from 0.15. It's unlimited, as in chemical vapour deposition, if it's over 30 or if a dose of the precursor by itself still deposits over a quarter as much after 200 to 1,900 s of it, on the shared steps, which lack any traps or routes that this cycle's add. That deposit may then still be changing, by tenfold or more. What one reactant deposits otherwise is named at about that share, and etching is a net loss of the metal. Such rates assume an endless supply of gas. Self-limited growth needn't be saturated, since the cycle may clear the residues that stop a reactant by itself. A window is where growth is self-limited, the metal's share of the deposit is within 9 at.% of the film's, the precursor doesn't go on depositing with its residues, and no foreign solid is named. One is named only if it's favoured at the end of every dose (in unlimited growth, of the precursor's), among the elements and the incomplete set of compounds, nearly all binary, that were calculated. The face also has to hold over one atom a nm² of each of its foreign elements, even if only in whole ligands, so a solid may be favoured within a window too. Of several, the one that gains most for each of its atoms is named, though another may be more stable. Wherever growth passed those tests as self-limited, up to five cycles were also run with the precursor's dose 100 times as long, and likewise with that of any co-reactant with Al or Zn. The precursor's part of a deposit is its metal, and that co-reactant's is all the rest. Unless that part was then under 4.5 atoms a nm², or under 7.5 times the usual growth, whole runs followed with the dose 10 and 100 times as long, and one that swings gives its mean. A rise from one length to the next is steep if each usual dose's length adds over 0.15 atoms a nm², and over a quarter of the usual growth. Growth doesn't count as self-limited where that part passes 45 atoms a nm² (80 for the precursor on a metal, with a co-reactant of Si or B, or with one of Al or Zn where the precursor alone deposits under 0.15) with or after a steep rise, even if it then levels off. Where the hundredfold dose gave under 45, but over 13.5 and over 22.5 times the usual growth, a dose 1,000 times as long was run too, which counts only if its own rise is steep. All those runs start from the clean face, which a longer dose can poison sooner, so a rise can be missed. The amounts are given up to 400 °C, and not for the further runs. All four functionals put every checked deposition from a halide, a carbonyl or RuO4 too far uphill, by about half of its enthalpy's mean size, so a lack of growth, or etching, may be false even where they agree.", "doubt": "Any metal from the precursor by itself grows at this compound face's rates, though it would soon cover the face, so such growth may be false. As the precursor lands, a ligand already lets go of much of its hold on the metal, so its binding includes that, and its first barriers aren't those of the whole molecule. Whether a search finds such a form is partly chance, and can make similar precursors' binding differ by over 2 eV. The precursor's carbon has no sink in the model's main runs, so any that stays shuts the face, and limits the growth by assumption. A lack of deposition by the precursor alone, or a window's upper end, is therefore no sign that it's stable. In the other limit, if its carbon can also become graphite with no barrier, which may be too easy, the precursor alone first goes on depositing at 225 °C in rev-vdW-DF2. Only bare C atoms and chains become graphite, so any other fragments can jam the face, and delay that by over 100 K. Growth counts as self-limited at 275 to 375, 425 and 500 to 650 °C in rev-vdW-DF2; 575 to 650 °C in r²SCAN+rVV10; 625 to 650 °C in optB88-vdW, though it's unlimited at a lower temperature. Only thresholds tell the two apart, so it may still rise in step with the dose. Near or below the simulated amounts of O*, DFT's layers rebuild the face or react, so their saturation is unsure, and a real face may go on reacting.", "rev-vdW-DF2": {"outcomes": {"50 to 100 °C": "no growth of Ni2Al3, with solid Al2O3 favoured", "125 °C": "no growth of Ni2Al3, with solid C favoured", "200 °C": "no growth of Ni2Al3, with solid C favoured", "225 °C": "self-limited growth, off the film's composition", "275 to 325 °C": "self-limited growth, off the film's composition", "350 to 375 °C": "self-limited growth, off the film's composition, with solid Al2O3 favoured", "400 °C": "unlimited growth, off the film's composition, with solid Al2O3 favoured", "425 °C": "self-limited growth, off the film's composition, with solid Al2O3 favoured; the precursor by itself deposits more if its residues can form Ni3C (which is unstable to its elements at 300 °C, and so stands for an impure film)", "450 °C": "unlimited growth, off the film's composition, with solid C favoured", "475 °C": "unlimited growth, off the film's composition, with solid Al2O3 favoured", "500 °C": "self-limited growth, off the film's composition, with solid Al2O3 favoured", "525 to 625 °C": "self-limited growth, off the film's composition, with solid Al2O3 favoured; a dose converts or removes nearly all of the main solid within reach, so the amounts may depend on that assumed depth", "650 °C": "self-limited growth, off the film's composition, with solid Al2O3 favoured"}, "°C": [100, 150, 200, 250, 300, 350, 400], "Ni in a cycle": [0, 0.017, 0.054, 1.0, 16, 0.4, 0.26], "Al in a cycle": [0, 0, 0, 0, 0, 0.0087, 0.064], "Ni from the precursor alone, with no sink for its carbon": [0, 0.018, 0.011, 0.32, 0.053, 0.023, 0.068], "the same if its residues can form solids": [0, 0.018, 0.011, 0.3, 0.038, 0.023, 0.1], "Ni from the precursor alone, if its residues can form solids, and its carbon graphite, with no barrier": [0, 0.018, 0.023, 1.5, 0.17, 0.023, 0.1], "atoms a nm² in a cycle with longer doses of Ni(dmap)2": {"225 °C, where a longer dose's amounts are still changing": {"times as long": [1, 10, 100], "Ni": [0.32, 0.67, 3.5]}, "275 °C, where a longer dose's amounts are still changing": {"times as long": [1, 10, 100], "Ni": [3.8, 9.7, 4.1]}, "375 °C, where a longer dose's amounts are still changing": {"times as long": [1, 10, 100], "Ni": [0.37, 1.1, 3.3], "Al": [0.026, 0.029, 0.042]}}, "still_changing_in_the_last_cycle": "150, 200 and 275 to 450 °C", "earlier_cycles_that_did_grow_where_the_last_doesn't,_if_ten_or_more": {"200 °C": 13}, "C left in broken ligands by its first dose": [0, 0, 3.8, 10, 10, 8.0, 1.5], "at_200_°C_where_the_cycles_give_no_growth": {"left_on_each_nm2": {"O*": 8.5, "Ni*": 7.2, "NiI2*": 3.1, "CH2CCH*": 0.77}, "most_limiting_step": "The face is still slowly filling with O, of which the doses remove less than they bring."}}, "r²SCAN+rVV10": {"outcomes": {"50 to 125 °C": "no growth of Ni2Al3, with solid Al2O3 favoured", "150 °C": "no growth of Ni2Al3, with solid C favoured", "175 to 225 °C": "no growth of Ni2Al3, with solid Al2O3 favoured", "250 to 350 °C": "self-limited growth, off the film's composition, with solid Al2O3 favoured", "375 °C": "no growth of Ni2Al3, with solid Al2O3 favoured", "400 to 450 °C": "self-limited growth, off the film's composition, with solid Al2O3 favoured", "475 to 550 °C": "unlimited growth, off the film's composition, with solid Al2O3 favoured", "575 to 650 °C": "self-limited growth, off the film's composition, with solid Al2O3 favoured"}, "°C": [100, 150, 200, 250, 300, 350, 400], "Ni in a cycle": [0, 0.035, 0.023, 0.65, 1.3, 0.2, 0.16], "Al in a cycle": [0, 0, 0, 0, 0, 0, 0.012], "Ni from the precursor alone, with no sink for its carbon": [-0.012, 0.017, 0.028, 0.086, 0.0091, 0.0094, 0.017], "Ni from the precursor alone, if its residues can form solids, and its carbon graphite, with no barrier": [-0.012, 0.017, 0.028, 0.17, 0.014, 0.0094, 0.02], "atoms a nm² in a cycle with longer doses of Ni(dmap)2": {"250 °C, where a longer dose's amounts are still changing": {"times as long": [1, 10, 100], "Ni": [0.65, 0.49, 0.1]}, "275 °C, where a longer dose's amounts are still changing": {"times as long": [1, 10, 100], "Ni": [0.89, 0.3, 0.14]}}, "still_changing_in_the_last_cycle": "275 to 475 °C", "earlier_cycles_that_did_grow_where_the_last_doesn't,_if_ten_or_more": {"375 °C": 51}, "C left in broken ligands by its first dose": [0, 0, 3.6, 10, 9.4, 5.2, 0.21], "at_225_°C_where_the_cycles_give_no_growth": {"left_on_each_nm2": {"O*": 7.4, "NiI2*": 3.1, "CH2CCH*": 1.3, "CH*": 0.49}, "most_limiting_step": "The face is still slowly filling with O, of which the doses remove less than they bring."}}, "optB88-vdW": {"outcomes": {"50 to 100 °C": "no growth of Ni2Al3, with solid Al2O3 favoured", "125 to 150 °C": "no growth of Ni2Al3, with solid C favoured", "175 °C": "no growth of Ni2Al3, with solid Al2O3 favoured", "200 °C": "no growth of Ni2Al3, with solid C favoured", "225 °C": "self-limited growth, off the film's composition, with solid C favoured", "250 to 325 °C": "self-limited growth, off the film's composition", "350 to 400 °C": "self-limited growth, off the film's composition, with solid Al2O3 favoured", "425 °C": "unlimited growth, off the film's composition, with solid Al2O3 favoured; the precursor by itself deposits more if its residues can form Ni3C (which is unstable to its elements at 300 °C, and so stands for an impure film)", "450 to 475 °C": "unlimited growth, off the film's composition, with solid Al2O3 favoured", "500 to 600 °C": "no growth of Ni2Al3, with solid Al2O3 favoured", "625 to 650 °C": "self-limited growth, off the film's composition, with solid Al2O3 favoured"}, "°C": [100, 150, 200, 250, 300, 350, 400], "Ni in a cycle": [0, 0.032, 0.079, 1.3, 5.3, 0.65, 1.5], "Al in a cycle": [0, 0, 0, 0, 0, 0.0053, 0.045], "Ni from the precursor alone, with no sink for its carbon": [0, 0.061, 0.0075, 0.12, 0.025, 0.024, 0.13], "the same if its residues can form solids": [0, 0.061, 0.0075, 0.11, 0.029, 0.024, 0.19], "Ni from the precursor alone, if its residues can form solids, and its carbon graphite, with no barrier": [0, 0.061, 0.023, 0.79, 0.03, 0.024, 0.19], "atoms a nm² in a cycle with longer doses of Ni(dmap)2": {"225 °C, where a longer dose's amounts are still changing": {"times as long": [1, 10, 100], "Ni": [0.73, 1.6]}, "250 °C, where a longer dose's amounts are still changing": {"times as long": [1, 10, 100], "Ni": [1.3, 2.1, 0.75]}, "275 °C, where a longer dose's amounts are still changing": {"times as long": [1, 10, 100], "Ni": [2.9, 1.7, 1.3]}, "350 °C, where a longer dose's amounts are still changing": {"times as long": [1, 10, 100], "Ni": [0.65, 1.5, 4.1], "Al": [0.0053, 0.0066, 0.015]}, "375 °C, where a longer dose's amounts are still changing": {"times as long": [1, 10, 100], "Ni": [1.0, 2.9, 7.9], "Al": [0.017, 0.021, 0.035]}, "400 °C, where a longer dose's amounts are still changing": {"times as long": [1, 10, 100], "Ni": [1.5, 3.8, 10], "Al": [0.045, 0.05, 0.068]}}, "still_changing_in_the_last_cycle": "150, 200 and 250 to 525 °C", "earlier_cycles_that_did_grow_where_the_last_doesn't,_if_ten_or_more": {"200 °C": 20}, "C left in broken ligands by its first dose": [0, 0, 6.9, 11, 9.9, 5.0, 0.76], "at_200_°C_where_the_cycles_give_no_growth": {"left_on_each_nm2": {"O*": 8.8, "Ni*": 8.3, "NiI2*": 3.1, "CH2CCH*": 0.98}, "most_limiting_step": "The face is still slowly filling with O, of which the doses remove less than they bring."}}, "RPBE": {"outcomes": {"50 °C": "no growth of Ni2Al3", "75 °C": "no growth of Ni2Al3, with solid Al2O3 favoured", "100 to 150 °C": "no growth of Ni2Al3, with solid AlN favoured", "175 °C": "no growth of Ni2Al3, with solid C favoured", "200 to 475 °C": "unlimited growth, off the film's composition, with solid C favoured", "500 to 525 °C": "unlimited growth, off the film's composition", "550 °C": "unlimited growth, off the film's composition, with solid Al2O3 favoured", "575 °C": "no growth of Ni2Al3, with solid Al2O3 favoured", "600 °C": "etching, with solid Al2O3 favoured; a dose converts or removes nearly all of the main solid within reach, so the amounts may depend on that assumed depth", "625 to 650 °C": "etching; a dose converts or removes nearly all of the main solid within reach, so the amounts may depend on that assumed depth"}, "°C": [100, 150, 200, 250, 300, 350, 400], "Ni in a cycle": [0, 0, 16, 160, 1100], "Al in a cycle": [0, 0, 0, 0, 0, 0, 0.06], "Ni from the precursor alone, with no sink for its carbon": [0, 0, 0.21, 16, 160, 1100], "Ni from the precursor alone, if its residues can form solids, and its carbon graphite, with no barrier": [0, 0, 0.21, 2.0, 17, 170, 1200], "still_changing_in_the_last_cycle": "175 and 450 to 575 °C", "C left in broken ligands by its first dose": [0, 0, 0.014, 0.62, 0.056, 0.012, 0.0064], "at_175_°C_where_the_cycles_give_no_growth": {"most_limiting_step": "Ni(dmap)* → Ni(CH3N(CH3)CH2C(CH3)O)* + H*, in the dose and purge of AlI3. Its barrier on the bare face is 1.59 eV. Made ten times faster both ways, it raises the growth a few cycles later from 0.04 to 0.35, the most of 6 tried that pile up no residue. Over the last 20 of 200 more cycles the mean growth is 0.44 with that haste, and 0.1 without."}}, "rev-vdW-DF2, if every adsorbate crowds every other": {"50 to 75 °C": "no growth of Ni2Al3", "100 to 325 °C": "no growth of Ni2Al3, with solid Al2O3 favoured", "350 to 375 °C": "self-limited growth, off the film's composition, with solid Al2O3 favoured", "400 to 650 °C": "no growth of Ni2Al3, with solid Al2O3 favoured"}, "rev-vdW-DF2, if a metal atom can join or leave the film with one halogen, as at a kink": {"50 to 100 °C": "no growth of Ni2Al3, with solid Al2O3 favoured", "125 °C": "no growth of Ni2Al3, with solid C favoured", "150 to 175 °C": "no growth of Ni2Al3, with solid Al2O3 favoured", "200 °C": "no growth of Ni2Al3, with solid C favoured", "225 °C": "self-limited growth, off the film's composition", "250 °C": "unlimited growth, off the film's composition, with solid C favoured", "275 to 325 °C": "self-limited growth, off the film's composition", "350 to 375 °C": "self-limited growth, off the film's composition, with solid Al2O3 favoured", "400 °C": "unlimited growth, off the film's composition, with solid Al2O3 favoured", "425 °C": "self-limited growth, off the film's composition, with solid Al2O3 favoured; the precursor by itself deposits more if its residues can form Ni3C (which is unstable to its elements at 300 °C, and so stands for an impure film)", "450 °C": "unlimited growth, off the film's composition, with solid C favoured", "475 °C": "unlimited growth, off the film's composition, with solid Al2O3 favoured", "500 °C": "self-limited growth, off the film's composition, with solid Al2O3 favoured", "525 to 625 °C": "self-limited growth, off the film's composition, with solid Al2O3 favoured; a dose converts or removes nearly all of the main solid within reach, so the amounts may depend on that assumed depth", "650 °C": "self-limited growth, off the film's composition, with solid Al2O3 favoured"}}, "one_simulated_cycle": {"about": "Cycle 100 of rev-vdW-DF2's simulation at 325 °C, on each nm². Only the largest amounts are given.", "doses": [{"dose": "Ni(dmap)2", "gases_given_off_less_taken_up": {"CH3N(CH3)CH2C(CH3)O(g)": 41, "H2(g)": 21, "Ni(dmap)2(g)": -21, "CH3CHCHN(CH3)CH3(g)": 0.024, "Hdmap(g)": 0.0078}, "left_after_its_purge": {"Ni*": 12, "O*": 12, "NiI2*": 3.2, "CH*": 0.36, "N*": 0.11}, "change_in_solids": {"Ni(s)": 21}}, {"dose": "AlI3", "gases_given_off_less_taken_up": {"H2(g)": 0.017}, "left_after_its_purge": {"Ni*": 12, "O*": 12, "NiI2*": 3.2, "CH*": 0.33, "N*": 0.11, "C*": 0.066}, "change_in_solids": {}}, {"dose": "H2", "gases_given_off_less_taken_up": {"H2(g)": -0.037, "CH3(g)": 0.0053}, "left_after_its_purge": {"Ni*": 12, "O*": 12, "NiI2*": 3.2, "CH*": 0.38, "N*": 0.11}, "change_in_solids": {}}], "atoms_still_piling_up_in_each_cycle": {"O": 0.025}}, "simulated_window_up_to_400_°C": {"rev-vdW-DF2": "none", "r²SCAN+rVV10": "none", "optB88-vdW": "none", "RPBE": "none", "agreement": "No functional has one.", "rev-vdW-DF2, if every adsorbate crowds every other": "none", "rev-vdW-DF2, if the steps whose tops weren't found have no barrier": "none", "rev-vdW-DF2, if a metal atom can join or leave the film with one halogen, as at a kink": "none", "self-limited growth, without the window's other conditions": {"rev-vdW-DF2": "225 and 275 to 375 °C", "r²SCAN+rVV10": "250 to 350 and 400 °C", "optB88-vdW": "225 to 400 °C", "RPBE": "none"}}}